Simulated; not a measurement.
{"formula": "LaGaOS2", "space_group": "Pca2_1", "property": "piezoelectric response", "method": {"name": "r²SCAN, from the Berry phases and stresses of strained cells, the Born charges and the vibrations at Γ, at 0 K", "program": "dft", "known_error": "In our tests of r²SCAN on three crystals like wurtzite, d₃₃ was 2 to 20% from the measured one, and a soft crystal's coefficients, or those whose electrons' and atoms' parts largely cancel, can be much further off."}, "notes": ["The coefficients are the independent ones of one domain, in Voigt's notation, with x along a and y in the plane of a and b. e is for a held strain, and d for a free crystal. Both change sign in the inverted crystal.", "The remaining notes are on the crystal's structure and ground state.", "The gap in r²SCAN is typically 20 to 30% too narrow, by our tests."], "caution": "The crystal's structure or ground state is in some doubt; see the notes after the results.", "structure": {"cell": {"a": 5.909, "b": 11.695, "c": 5.845}, "sites": [["La", "4a", 0.0011, 0.103, 0], ["Ga", "4a", 0.0758, 0.4009, 0.4155], ["O", "4a", 0.2495, 0.9991, 0.2479], ["S", "4a", 0.0091, 0.7745, 0.0024], ["S", "4a", 0.048, 0.4197, 0.0204]], "relaxed_in": "r²SCAN", "starting_structure": "a guess, made by putting other elements into another crystal's structure, and relaxing or resizing it with learned potentials"}, "values": {"largest_longitudinal_e_C_per_m2": 0.12, "largest_longitudinal_d_pC_per_N": 1.6, "largest_shear_d_pC_per_N": 3.4, "size_of_hydrostatic_d_pC_per_N": 1.0, "largest_longitudinal_g_mV_m_per_N": 13.4, "largest_thickness_coupling_k2_percent": 0.1, "largest_shear_thickness_coupling_k2_percent": 0.4, "largest_clamped_film_e31f_C_per_m2": 0.16, "largest_harvesting_figure_GPa": 0.22, "e_C_per_m2": {"e15": 0.02, "e24": 0.12, "e31": 0.12, "e32": 0.1, "e33": -0.08}, "d_pC_per_N": {"d15": 0.6, "d24": 3.4, "d31": 0.9, "d32": 1.2, "d33": -1.1}, "elastic_constants_GPa": {"C11": 115, "C12": 40.5, "C13": 24.6, "C22": 87.6, "C23": 39.3, "C33": 139, "C44": 36.2, "C55": 37.1, "C66": 35.3}}, "ground_state": {"method": "r²SCAN", "program": "dft", "energy_above_hull_meV_per_atom": 0, "magnetic_order": "none"}, "notes_on_the_results": {"notes": ["The longitudinal e is largest in size along (x, y, z) = (0.00, 0.85, 0.52), at +0.12 C/m². Of that, −0.10 comes from the electrons with the atoms held, and +0.22 from the atoms' shifts, to which the vibration at 383 cm⁻¹ (59% S, 23% O and 15% Ga, by kinetic energy) gives +0.18.", "A plate's most nearly longitudinal thickness vibration has a coupling k² of up to 0.1%, with the plate's normal along (x, y, z) = (0.00, 0.90, 0.44). Along it, the static permittivity with the cell held is 13.0, and the stiffness against stretching is 97 GPa. A shear thickness vibration's k² is up to 0.4%, with the normal along b. Its motion is along (x, y, z) = (0.00, 0.00, 1.00), with an e of 0.12 C/m² in size and a stiffness at zero field of 36.2 GPa. The static permittivity along that normal is 12.3.", "In a film that its substrate holds in the plane, the transverse coefficient e₃₁,f, which is the charge on its faces for a stretch in the plane, is up to 0.16 C/m² in size, with the film's normal along (x, y, z) = (0.00, 0.89, 0.46). With that normal, e₃₁,f is −0.16 C/m² for a stretch along (x, y, z) = (0.00, −0.46, 0.89), against +0.02 for one across that. Of the −0.16, +0.23 comes from the electrons with the atoms held, and −0.39 from the atoms' shifts, to which the vibration at 383 cm⁻¹ (59% S, 23% O and 15% Ga, by kinetic energy) gives −0.26. The harvesting figure e₃₁,f²/ε is up to 0.22 GPa, with the normal along (x, y, z) = (0.00, 0.89, 0.45), where the film's relative permittivity is 13.1.", "In size, the largest longitudinal d is 1.6 pC/N, along (x, y, z) = (0.00, 0.85, 0.52). The largest voltage coefficient g of a plate with electrodes on its faces, which is d over the free crystal's permittivity, both along its normal, is 13.4 mV m/N, along (x, y, z) = (0.00, 0.87, 0.50). The largest shear coefficient of any cut is 3.4 pC/N in size, with the field along b, and the shear in a plane that contains the field. The hydrostatic coefficient, which is the polarisation that an equal pressure on all sides gives, is 1.0 pC/N in size. For a field along the polar axis, in whichever sense gives the larger result, the least of the three principal strain coefficients is −1.1 pC/N.", "The remaining notes are on the crystal's structure and ground state.", "Learned potentials relaxed some other structures of this formula and put them higher, and DFT didn't calculate them, so one may still be lower."]}, "run_times": {"this_property": ["r²SCAN DFPT Γ-point phonons, permittivity and Born charges with their ground state (20 atoms, 48 k-points, further k-points of its own for the field's response): 2.2 min on 16 vCPUs (Intel Xeon).", "r²SCAN single point with Berry-phase polarisation (20 atoms, 75 k-points): 47 s on 4 vCPUs (Intel Xeon).", "r²SCAN single point with Berry-phase polarisation, 6 runs (20 atoms, 75 k-points): 15 to 21 s each on 16 vCPUs (Intel Xeon), summing to 1.8 min.", "Together these used 67 vCPU-minutes."]}}